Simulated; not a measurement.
{"formula": "Hf2ZrSi", "space_group": "Cmcm", "property": "Bader charges", "method": {"name": "r²SCAN, with Bader's analysis of the density", "program": "our DFT code", "known_error": "In our tests on over 100 crystals, our DFT code's and VASP's mean charges of an element differed by 0.01 e in the median, and by about 0.3 e at most, in perchlorates, where our DFT code's match a calculation with all the electrons."}, "notes": ["A Bader charge is not an oxidation state: in a salt it's usually smaller, and in an alloy it also counts how the atoms share the space.", "Our own script averages the atoms' charges, and gives any maximum of the density on a bond between two like atoms of a non-metal or metalloid to those atoms.", "Electrons between the atoms, as in an electride, count as an atom's unless the density has a maximum there.", "The values leave out spin–orbit coupling."], "structure": {"cell": {"a": 3.618, "b": 10.701, "c": 8.384}, "sites": [["Hf", "8f", 0, 0.1379, 0.044], ["Zr", "4c", 0, 0.438, 0.25], ["Si", "4c", 0, 0.7368, 0.25]], "relaxed_in": "r²SCAN", "starting_structure": "a calculated one from the Alexandria database"}, "values": {"mean_charges_e": {"Hf": 0.57, "Zr": 0.96, "Si": -2.1}, "mean_basin_volumes_Å3": {"Hf": 19.7, "Zr": 18.1, "Si": 23.6}}, "ground_state": {"method": "r²SCAN", "program": "our DFT code", "energy_above_hull_meV_per_atom": 70, "magnetic_order": "none"}, "run_times": {"this_property": ["Our DFT code, r²SCAN single point with Bader charges (8 atoms, 576 k-points): 44 s on 4 vCPUs (AMD EPYC)."]}}